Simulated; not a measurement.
{"material": "amorphous Si₅₉Al₂₈La₁₃ oxynitride with 26% N", "family": "silicate glasses and oxynitrides", "design": {"base": "Si", "second": "Al", "second_percent": 28, "third": "La", "third_percent": 13, "fourth": null, "fourth_percent": 0, "nitrogen": 26}, "nominal_atomic_percent": {"Al": 10.82, "La": 5.02, "N": 15.96, "O": 45.41, "Si": 22.79}, "method": "One cell of this glass, which learned potentials quenched from the melt and DFT then relaxed. One cell's values scatter about the glass's. Springs kept the hot anions from pairing. So fast a quench leaves more disorder than a real glass has, and the composition may really crystallise or unmix. VASP then calculated the cells in r²SCAN+rVV10 at one k-point, without spin. A cell counts as relaxed if no force is over 0.15 eV/Å. A learned potential proposes how the ions follow a strain or a field, and directions in which it slides are pinned. That can leave one cell's modulus a fifth too high. The moduli are Voigt's averages, an upper bound. Neighbours are counted within 1.32 times the cation's usual distance to its three nearest anions, and their means are over the cations. The mean bond length averages each kind of bond's median. The formation energy is from the elements' crystals and molecules, whose runs had their own cutoff and k-meshes, with no correction. The electrons' responses are plain r²SCAN's. The spectrum is of independent electrons on a finer mesh, with the empty bands raised by HSE06's shift. Tauc's line is fitted where α is 30,000 to 200,000 per cm, and no gap is given where it ends well below the cells' lowest transitions. The index is at 633 nm, from ε∞ in a finite field, with that spectrum's dispersion.", "check_against_measurements": {"summary": "Against measurements on dense films and bulk glasses of oxides and oxynitrides, this method's mean error, and its root-mean-square error in a change, were: density 1% low and 5% (45 cases); Young's modulus 18% low and 21% (29 cases); index 1% high and 3% (34 cases); dielectric constant κ 3% low and 37% (76 cases); Tauc gap 13% low and 23% (31 cases, and 1 with no value). Over amorphous materials of all sorts, they were 1% high and 2% for 50 bond lengths, and 1% high and 13% for 53 coordination numbers. No formation energy or thermal conductivity was compared.", "properties": {"density": {"bar": "met", "least_change_taken_as_resolved": "12%"}, "Young's modulus": {"bar": "missed, with an error in a change of 21% (23% among films), against a bar of 11% and 64% for predicting no change", "least_change_taken_as_resolved": "26%"}, "refractive index": {"bar": "missed, with an error in a change of 4.1% among films, against a bar of 3.5% and 19% for predicting no change", "least_change_taken_as_resolved": "7%"}, "dielectric constant κ": {"bar": "missed, with an error in a change of 37% (45% among films), against a bar of 15% and 90% for predicting no change", "least_change_taken_as_resolved": "57%"}, "Tauc gap": {"bar": "missed, with an error in a change of 23%, against a bar of 9% and 39% for predicting no change", "least_change_taken_as_resolved": "26%"}, "mean bond length": {"bar": "missed, with an error in a change of 2.7% among films, against a bar of 2% and 22% for predicting no change", "least_change_taken_as_resolved": "4%"}, "mean coordination number": {"bar": "missed, with an error in a change of 13% (15% among films), against a bar of 10% and 69% for predicting no change", "least_change_taken_as_resolved": "17%"}}}, "atoms_in_the_cell": {"Al": 11, "La": 5, "N": 16, "O": 44, "Si": 22}, "density_g_per_cm3": 3.428, "youngs_modulus_gpa": 128.914, "mean_coordination": 4.579, "mean_bond_length_angstrom": 1.923, "formation_energy_ev_per_atom": -2.595, "bulk_modulus_gpa": 96.97, "shear_modulus_gpa": 50.419, "failures": [], "structure_from_the_learned_potential": {"cubic_cell_side_angstrom": 10.774, "positions_angstrom": {"Al": [[2.033, 0.91, 3.844], [5.559, 7.665, 2.94], [5.741, 7.421, 5.989], [9.149, 0.141, 0.223], [5.741, 1.414, 6.565], [3.763, 5.187, 2.119], [3.909, 10.194, 1.576], [3.885, 5.689, 9.236], [4.203, 2.455, 2.625], [6.393, 9.384, 8.257], [8.282, 0.22, 7.931]], "La": [[3.541, 3.719, 5.743], [9.187, 7.183, 7.503], [7.573, 5.069, 1.902], [0.248, 5.141, 10.643], [3.17, 8.758, 8.491]], "N": [[8.097, 9.825, 4.067], [4.943, 8.235, 4.562], [2.951, 10.076, 3.409], [9.846, 1.627, 1.17], [7.371, 10.652, 0.851], [6.809, 1.367, 5.047], [6.503, 0.299, 7.688], [1.994, 2.122, 10.667], [4.948, 0.906, 2.0], [1.245, 0.869, 5.532], [9.53, 1.542, 4.131], [5.808, 3.288, 7.027], [2.25, 0.222, 8.251], [7.439, 2.297, 2.512], [2.243, 7.829, 4.234], [3.991, 3.623, 1.282]], "O": [[5.456, 5.01, 9.133], [1.266, 7.299, 10.231], [3.925, 1.343, 6.295], [5.569, 5.667, 5.93], [3.847, 7.134, 10.269], [3.24, 10.429, 10.669], [2.932, 2.365, 3.821], [3.041, 6.229, 7.767], [7.952, 5.259, 7.153], [0.651, 0.142, 10.537], [5.708, 9.267, 9.865], [7.214, 2.956, 9.254], [3.091, 9.699, 6.147], [0.897, 7.71, 7.309], [10.339, 2.969, 6.353], [5.271, 3.299, 3.775], [1.923, 3.214, 7.422], [4.502, 2.646, 9.498], [9.465, 3.966, 2.638], [3.098, 5.202, 3.774], [0.312, 8.679, 2.59], [0.569, 6.054, 3.307], [8.225, 9.218, 8.309], [9.22, 0.555, 6.362], [5.212, 6.14, 2.165], [9.593, 9.233, 0.184], [7.404, 7.842, 0.516], [10.216, 3.225, 8.93], [1.61, 5.599, 5.715], [9.545, 6.853, 1.613], [7.253, 7.317, 3.247], [7.409, 4.065, 4.819], [5.317, 8.194, 7.504], [0.384, 5.238, 7.903], [2.34, 5.964, 1.388], [1.31, 0.891, 2.295], [5.321, 8.967, 1.657], [8.833, 4.003, 0.051], [2.695, 4.562, 9.873], [9.345, 6.724, 9.859], [9.504, 7.47, 4.355], [2.69, 8.512, 1.481], [8.902, 1.116, 9.43], [7.479, 7.784, 5.856]], "Si": [[0.394, 3.562, 7.612], [9.241, 2.369, 2.617], [3.478, 8.974, 4.723], [2.132, 0.572, 9.861], [2.546, 0.491, 6.639], [1.884, 8.812, 2.896], [8.768, 2.833, 9.697], [5.747, 3.457, 8.753], [6.771, 4.599, 6.297], [8.25, 0.483, 4.804], [0.738, 1.353, 0.899], [6.484, 9.208, 0.479], [6.745, 2.737, 4.111], [10.341, 7.282, 3.003], [1.906, 6.181, 4.22], [8.02, 8.239, 4.375], [1.512, 6.26, 7.212], [3.341, 3.208, 10.569], [10.445, 1.529, 5.588], [9.02, 7.78, 0.251], [6.575, 0.974, 1.812], [2.518, 7.234, 0.431]]}}, "structure_relaxed_by_dft": {"cubic_cell_side_angstrom": 10.712, "positions_angstrom": {"Al": [[1.917, 0.966, 3.791], [5.51, 7.638, 2.901], [5.675, 7.36, 5.938], [9.168, 0.086, 0.107], [5.705, 1.398, 6.546], [3.73, 5.15, 2.108], [3.898, 10.119, 1.554], [3.993, 5.626, 9.175], [4.213, 2.431, 2.646], [6.33, 9.288, 8.187], [8.23, 0.174, 7.859]], "La": [[3.559, 3.743, 5.753], [9.17, 7.14, 7.39], [7.425, 5.089, 1.728], [0.263, 5.154, 10.57], [3.059, 8.67, 8.417]], "N": [[8.041, 9.768, 3.948], [4.876, 8.213, 4.515], [2.838, 10.075, 3.322], [9.642, 1.856, 0.898], [7.38, 10.595, 0.804], [6.71, 1.34, 4.98], [6.459, 0.255, 7.624], [1.999, 2.124, 10.63], [4.935, 0.888, 1.981], [1.185, 0.904, 5.493], [9.418, 1.581, 4.063], [5.891, 3.232, 7.107], [2.151, 0.209, 8.219], [7.365, 2.324, 2.461], [2.186, 7.81, 4.229], [4.015, 3.59, 1.297]], "O": [[5.558, 4.902, 9.237], [1.361, 7.334, 10.102], [3.885, 1.393, 6.318], [5.553, 5.595, 5.934], [3.916, 7.077, 10.188], [3.155, 10.341, 10.632], [2.936, 2.338, 3.82], [3.097, 6.072, 7.686], [7.947, 5.242, 7.175], [0.577, 0.194, 10.549], [5.648, 9.238, 9.795], [7.226, 2.771, 9.522], [3.041, 9.713, 6.092], [0.983, 7.623, 7.265], [10.179, 2.905, 6.446], [5.246, 3.337, 3.781], [1.903, 3.111, 7.378], [4.526, 2.542, 9.497], [9.38, 4.033, 2.602], [3.1, 5.201, 3.763], [0.291, 8.605, 2.51], [0.569, 6.0, 3.258], [8.162, 9.107, 8.256], [9.12, 0.503, 6.255], [5.147, 6.14, 2.094], [9.597, 9.143, 0.194], [7.362, 7.777, 0.452], [10.278, 3.135, 9.067], [1.572, 5.517, 5.677], [9.478, 6.785, 1.554], [7.195, 7.25, 3.194], [7.413, 4.012, 4.865], [5.226, 8.106, 7.457], [0.408, 5.154, 7.904], [2.318, 5.901, 1.333], [0.969, 1.186, 2.37], [5.32, 8.932, 1.642], [8.789, 4.196, 0.011], [2.766, 4.524, 9.795], [9.362, 6.719, 9.722], [9.447, 7.421, 4.318], [2.747, 8.408, 1.495], [8.943, 1.016, 9.282], [7.405, 7.753, 5.791]], "Si": [[0.385, 3.466, 7.667], [9.14, 2.452, 2.563], [3.416, 8.976, 4.679], [2.076, 0.567, 9.828], [2.482, 0.561, 6.621], [1.849, 8.742, 2.849], [8.85, 2.714, 9.941], [5.843, 3.333, 8.845], [6.78, 4.546, 6.333], [8.154, 0.471, 4.726], [0.664, 1.502, 0.854], [6.46, 9.165, 0.444], [6.715, 2.747, 4.095], [10.26, 7.209, 2.95], [1.88, 6.152, 4.202], [7.959, 8.188, 4.309], [1.545, 6.142, 7.192], [3.376, 3.178, 10.523], [10.32, 1.542, 5.547], [8.981, 7.713, 0.199], [6.553, 0.972, 1.751], [2.583, 7.177, 0.398]]}}, "run_times": ["melt and quench on the learned potential PET-MAD-S 1.6 (with VASP's single points, to correct its pressure), 6 runs (98 to 101 atoms): 2,557 to 7,347 s each on 4 vCPUs (AMD EPYC, Intel Xeon).", "r²SCAN+rVV10 relaxation in VASP, 6 runs (98 to 101 atoms): 185 to 1,654 s each on 16 vCPUs (AMD EPYC, Intel Xeon).", "r²SCAN response to a field in VASP, 4 runs (101 atoms): 1,493 to 2,316 s each on 16 vCPUs (AMD EPYC, Intel Xeon).", "r²SCAN+rVV10 force constants in VASP, 4 runs (101 atoms): 493 to 870 s each on 16 vCPUs (AMD EPYC, Intel Xeon).", "r²SCAN+rVV10 elastic constants in VASP, 6 runs (98 to 101 atoms): 911 to 1,244 s each on 16 vCPUs (AMD EPYC, Intel Xeon).", "HSE06 levels in VASP, 4 runs (101 atoms): 157 to 272 s each on 16 vCPUs (AMD EPYC).", "r²SCAN optical spectrum in VASP, 4 runs (101 atoms): 658 to 923 s each on 16 vCPUs (AMD EPYC, Intel Xeon)."]}